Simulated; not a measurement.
{"formula": "Pb0.867Cr0.133Te", "space_group": "Fm-3m", "property": "random alloy", "of": {"alloy": "Pb1-xCrxTe", "x": 0.133}, "method": {"name": "r²SCAN+rVV10 on a special quasirandom cell of 60 atoms, at 0 K and without the entropy of mixing", "program": "The DFT code, and icet 4.0 for the arrangement", "known_error": "We have no test on such alloys, and in our tests on eight alloys of two metals, the mixing energy missed the measured or fitted one by 17 meV per atom on average, and by 48 in Cu–Au."}, "notes": ["The cell's spins were started in the ferromagnetic order that was found for CrTe. No other start was tried, so a lower state may exist, and a real alloy's spins may be disordered. The mixing energy is taken from each end member's own lowest state, which for PbTe has no moments.", "In our tests on metals, r²SCAN made strong magnets' moments 14% too large on average, and gave moments to many that have no magnetic order, which can also shift a mixing energy.", "Without a U, r²SCAN's gap in a compound with moments on an open d shell can be several times too narrow, or missing.", "The cell holds only 4 Cr atoms, so it is a rough stand-in for a random alloy.", "The distances are means over each shared site's 6 nearest atoms.", "The formation energy is relative to fcc Pb, antiferromagnetic bcc Cr and trigonal Te."], "values": {"mixing_energy_meV_per_atom": 38.6, "interaction_parameter_eV_per_shared_site": 0.668, "formation_energy_eV_per_atom": -0.432, "net_spin_moment_μB_per_atom": 0.27, "mean_sizes_of_spin_moments_in_atomic_spheres_μB": {"Cr": 3.79}, "density_g_per_cm3": 7.94, "volume_Å3_per_atom": 32.83, "volume_above_vegards_law_percent": 0.8, "mean_nearest_neighbour_distances_Å": {"Pb–Te": 3.24, "Cr–Te": 3.0}}, "structure": {"cell": {"a": 6.404}, "sites": [[{"Pb": 0.867, "Cr": 0.133}, "4a", 0, 0, 0], ["Te", "4b", 0.5, 0.5, 0.5]], "relaxed_in": "r²SCAN+rVV10", "starting_structure": "one between the relaxed PbTe and CrTe, both begun in the structure of PbTe, which is a measured one from the Crystallography Open Database"}, "ground_state": {"method": "r²SCAN+rVV10", "program": "dft", "energy_above_hull_meV_per_atom": 45}, "notes_on_the_results": {"notes": ["The cell has no gap in r²SCAN+rVV10, so HSE06 wasn't run.", "Among measured and predicted phases the hull is of PbTe (Fm-3m), Cr3Te4 (C2/m) and Cr, and lies 6 meV per atom below the end members in this structure, from which the mixing energy is taken.", "The mixing energy takes the end members on the cell's own k-points, and would be 38.5 meV per atom with them on their usual meshes. In our tests on small cells of metals, the k-points left errors of up to 4 meV per atom in the mixing energy.", "The structure is the supercell's average, in PbTe's symmetry, and the atoms lie up to 0.47 Å from its sites. A learned potential took the relaxation's first steps, and DFT finished it."]}, "run_times": {"this_property": ["r²SCAN+rVV10 single point, 3 runs (2 atoms): from 5 s (5×5×5 k-mesh, spin-polarised) to 10 s (8×8×8 k-mesh) on 4 vCPUs (Intel Xeon), summing to 20 s.", "r²SCAN+rVV10 single point (2 atoms, 1,800 k-points): 16 s on 16 vCPUs (AMD EPYC).", "r²SCAN+rVV10 relaxation (2 atoms, 5×5×5 k-mesh, 5 steps): 11 s on 4 vCPUs (Intel Xeon).", "r²SCAN+rVV10 single point with band energies, 2 runs (2 atoms, 5×5×5 k-mesh): 6 s (bands at 13 k-points) and 7 s (bands at 47 k-points) on 4 vCPUs (Intel Xeon).", "r²SCAN+rVV10+SOC single point with band energies, 2 runs (2 atoms, 5×5×5 k-mesh): 5 s (with a search for the band edges over many further k-points) and 10 s (bands at 9 k-points) on 4 vCPUs (Intel Xeon).", "The learned potential PET-OMat, first guess at the structure, which DFT may not use (2 atoms): 7 s on 4 vCPUs (AMD EPYC).", "r²SCAN+rVV10 single point, 9 runs (spin-polarised): from 5 s (2 atoms, 6×6×6 k-mesh) to 14 s (4 atoms, 864 k-points, light settings) on 4 vCPUs (Intel Xeon), summing to 84 s.", "r²SCAN+rVV10 single point, 5 runs (spin-polarised): from 6 s (8 atoms, 432 k-points, light settings) to 15 min (60 atoms, 60 k-points) on 16 vCPUs (Intel Xeon), summing to 16 min.", "r²SCAN+rVV10 relaxation, 3 runs (2 atoms, spin-polarised): from 8 s (9×9×9 k-mesh, 2 steps) to 13 s (8×8×8 k-mesh, 5 steps) on 4 vCPUs (Intel Xeon), summing to 33 s.", "r²SCAN+rVV10 relaxation, 5 runs (spin-polarised): from 7 s (2 atoms, 17×17×17 k-mesh, 2 steps) to 9.9 min (60 atoms, 3×3×3 k-mesh, 4 steps) on 16 vCPUs (Intel Xeon), summing to 11 min.", "r²SCAN+rVV10 single point with band energies, 2 runs (2 atoms, 17×17×17 k-mesh, spin-polarised): 12 s (bands at 5 k-points) and 17 s (bands at 145 k-points) on 4 vCPUs (Intel Xeon).", "The learned potential PET-OMat, relaxations of the shaken end members, with the choice of their supercell (60 atoms): 49 s on 4 vCPUs (AMD EPYC).", "icet and the learned potential PET-OMat, search for a special quasirandom structure, and its relaxation to start DFT from (60 atoms): 52 s on 4 vCPUs (AMD EPYC).", "r²SCAN+rVV10 relaxation, unconverged (60 atoms, 3×3×3 k-mesh, spin-polarised, 6 steps): 21 min on 16 vCPUs (Intel Xeon).", "Together these used 13 vCPU-hours.", "Of these, the runs added for a random alloy's supercell (methods run: r²SCAN+rVV10, a learned potential) used 13 vCPU-hours.", "A calculation may also rest on runs that weren't added for it.", "Its runs, timed or not, include those on its pure end members."]}}